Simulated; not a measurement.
{"formula": "SnGeSe2", "space_group": "R3m", "property": "electric field gradients and quadrupole couplings", "method": {"name": "r²SCAN+rVV10", "program": "dft", "known_error": "In our tests on 74 crystals, 83 quadrupole couplings of various elements lay typically 10% from the measured ones, and within 25% four times in five, though small ones can be far off."}, "notes": ["The gradients are for atoms at rest. Vzz is the tensor's principal value of largest size. A coupling is the size of eQVzz/h, for the isotope's tabulated quadrupole moment Q (Stone, IAEA, INDC(NDS)-0833, 2021). A site's number counts its element's sites in the structure's order.", "Spin–orbit coupling is left out, which can move the gradients at and beside Sn. In our tests it moved some heavy elements' by next to nothing, and Bi's in Bi₂Se₃ by over half."], "caution": "The crystal's structure or ground state is in some doubt; see the notes after the results.", "structure": {"cell": {"a": 3.911, "c": 24.044}, "sites": [["Sn", "3a", 0, 0, 0], ["Ge", "3a", 0, 0, 0.1741], ["Se", "3a", 0, 0, 0.6009], ["Se", "3a", 0, 0, 0.786]], "relaxed_in": "r²SCAN+rVV10", "starting_structure": "a calculated one from the Alexandria database"}, "values": {"sites": {"Sn": {"Vzz_1e21_V_per_m2": -9.72, "asymmetry": 0.0}, "Ge": {"Vzz_1e21_V_per_m2": -2.79, "asymmetry": 0.0, "Vzz_axis": "along c", "isotope": "73Ge", "quadrupole_coupling_size_MHz": 13.2, "highest_NQR_line_MHz": 2.21}, "Se1": {"Vzz_1e21_V_per_m2": -0.65, "asymmetry": 0.0}, "Se2": {"Vzz_1e21_V_per_m2": -7.41, "asymmetry": 0.0}}}, "ground_state": {"method": "r²SCAN+rVV10", "program": "dft", "energy_above_hull_meV_per_atom": 84, "magnetic_order": "none"}, "notes_on_the_results": {"notes": ["By Löwdin's projections, Ge's p orbital along the axis of Vzz holds 0.72 electrons, and the two across it 0.63 each on average. These counts move charge from anions to cations, so they compare only between sites with like neighbours, and to about 0.03 electron. In our tests an imbalance of under 0.2 electron followed the gradient poorly.", "The remaining notes are on the crystal's structure and ground state.", "Another structure of this formula, one from the Materials Project in space group Pmc2_1, lies 62 meV per atom below the crystal.", "In r²SCAN+rVV10, a gap as narrow as this crystal's is often half the real one, or less."]}, "run_times": {"this_property": ["r²SCAN+rVV10 single point with electric field gradients (4 atoms, 432 k-points): 27 s on 4 vCPUs (Intel Xeon).", "r²SCAN+rVV10 single point (4 atoms, 432 k-points): 32 s on 4 vCPUs (Intel Xeon).", "Together these used 3.9 vCPU-minutes."]}}